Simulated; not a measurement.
{"property": "binding of a point defect to a dislocation", "host": "InP", "host_structure": "zinc-blende", "dislocation": "perfect 60° dislocation", "burgers_vector": "1/2⟨110⟩, 4.18 Å long", "line": "⟨110⟩", "glide_plane": "{111}", "core": "In core", "form": "glide set, with a 5/7 ring and a single period (rings as seen along the line)", "defect": "Ti in place of In", "series": ["Substitutes for In, and its vacancy, at the perfect 60° dislocation (In core) in InP, by defect", "Ti in place of In at the dislocations of InP, by dislocation"], "definition": "The defect's energy in the perfect crystal less that at its best place found at the core, each over the same cell without it, so that a positive value means attraction. The defect is defined by the atoms added and removed, and may take any shape. The main value has the Fermi level at the middle of each method's own gap, and on each side the charge that HSE06 makes stable there, among those found. The cores' own bands keep their filling.", "cell": "A periodic cell of 576 atoms, 16.7 Å long along the line, has two straight dislocations of opposite sign. Each lies 20 Å from the nearest other, and the cell was strained to cancel its mean stress, except along the line. They were begun undissociated, and the cell is too small for widely split partials. The two cores are chemically unlike, and can carry opposite charges, which shifts each one's electrostatic potential. One dislocation takes the defect.", "method": "Plane-wave PAW DFT in our DFT code, at 0 K, with no vibrations or spin–orbit coupling. Every run has a cutoff of 330 eV (the middle of its fade, and below the program's default for many elements) and Gaussian smearing of 0.01 eV. r²SCAN relaxed the structures, at its own lattice. The values in HSE06 and a dielectric-dependent r²SCAN hybrid (10.3% exact exchange, which is 1/ε∞ in r²SCAN) are single points on those. Each supercell's energy follows our DFT code's search for lower electronic states, magnetic ones included. The reference is a perfect supercell of 576 atoms with the same length along the line. Forces are under 0.02 eV/Å, at the k-point (¼, ¼, ¼). Charged cells have Kumagai and Oba's correction, with r²SCAN's static permittivity (a mean of 12.7), and the two cells are aligned by the potential at the atoms farthest from the cores. A charge counts only where our own test finds its carriers bound to the defect, and not spread through the cell or along a core. A carrier that only a hybrid's own relaxation would trap is missed.", "search": "At the core the learned potential PET-MAD made 56 relaxations, from unlike sites and from random leaps. At each charge of the main search another learned potential relaxed 36 starts. DFT relaxed 15 structures: the lowest of those and some sites picked for their strain or bonding, and at other charges its own lowest. The perfect crystal was searched likewise, with 4 in DFT.", "known_errors": "This kind of calculation missed its small check against measurements. In Si, r²SCAN binds neutral O 44% and neutral B 90% more strongly than measured, and neutral Au 53% more weakly, though measurements average over sites. A weaker check of sites, mostly against images of nitride alloys, passed with 9 of 10: in eight cases in GaN, AlN and diamond (four from one experiment) r²SCAN puts the solute on the observed side of the core, as its size alone would, and in GaN it picks the dislocation that gathers more Al, but not the one that gathers more Mg. Binding energies in other hosts, and the charge levels, are unchecked. In 15 repeats, a cell with 1.8 times the atoms changed r²SCAN's binding by 0.025 eV (3%) on average, and by up to 0.08 eV (20%) for a charged dopant in GaAs. In 5, a longer line changed it by 0.016 eV (1%) on average. In 29 random cases, two searches from different seeds, one twice as wide and neither with exchanges of atoms, gave main values within 0.05 eV in 25. For a vacancy and an interstitial in SiC they differed by 0.6 and 0.7 eV (19 and 66%). In 6 cases the energy at some charge differed by over 0.1 eV, so the other charges and the levels are less sure. On 67 bindings in 14 semiconductors, r²SCAN in VASP differed by 0.024 eV (2%) on average, and at most by 0.18 eV (43%), for Cu in InP. That leaves out five in which VASP ended in another spin state, and those in which it gave no value. In 58 tests of r²SCAN, PBEsol and RPBE on small cells, these settings gave forces within 0.5% of those at 600 eV with the default cores.", "doubts": ["A charged defect's binding here includes the electrostatic potential of a charged line, which depends on the distance to the other core, and in a real crystal on its screening."], "charge": {"at_the_core": 1, "in_the_perfect_crystal": 0}, "binding_energy_eV": {"r²SCAN": 0.57, "HSE06": 0.37, "dielectric-dependent r²SCAN hybrid": 0.41}, "agreement": "All find attraction. They span 0.20 eV, or 44% of their mean size.", "by_charge": {"+1": {"r²SCAN at the core": "4 P at 2.36–2.39 Å, 0.0 μB", "r²SCAN in the perfect crystal": "4 P at 2.41–2.42 Å, 0.0 μB", "binding_eV": {"r²SCAN": 0.43, "HSE06": 0.46}}, "0": {"r²SCAN at the core": "4 P at 2.41–2.44 Å, 1.0 μB", "r²SCAN in the perfect crystal": "4 P at 2.46 Å, 1.0 μB", "binding_eV": {"r²SCAN": 0.35, "HSE06": 0.32}}, "−1": {"r²SCAN at the core": "4 P at 2.41–2.44 Å, 2.0 μB, but not stable while the clean core is neutral, so the core itself may hold these carriers", "r²SCAN in the perfect crystal": "4 P at 2.49 Å, 2.0 μB, and metastable, as freeing carriers to a band gains 0.24 eV"}, "−2": {"r²SCAN at the core": "4 P at 2.38–2.44 Å, 1.0 μB, but not stable while the clean core is neutral, so the core itself may hold these carriers", "r²SCAN in the perfect crystal": "not calculated"}}, "charge_levels": {"about": "Transitions between the charges that count, in eV above the perfect crystal's valence edge, so with no shallow, hydrogen-like ones. HSE06 has only the charges that r²SCAN makes stable, or nearly so, in or near its gap, at the core or in the crystal. The core's are given only within the window in which the clean core stays neutral, as judged by the clean array's bands and by opening or forming a bond to trap two carriers, with like trials of one.", "r²SCAN": {"crystal's_gap": 1.03, "in_the_perfect_crystal": {"+1/0": 0.66}, "window": [0.22, 0.89], "at_the_core": {"+1/0": 0.74}, "binding_eV_with_the_Fermi_level_at_the_window's_ends": [0.43, 0.35]}, "HSE06": {"crystal's_gap": 1.36, "in_the_perfect_crystal": {"+1/0": 0.59}, "window": [0.24, 1.2], "at_the_core": {"+1/0": 0.73}, "binding_eV_with_the_Fermi_level_at_the_window's_ends": [0.46, 0.32]}}, "by_place": {"about": "r²SCAN's binding at each unlike place that it relaxed, with the charge 0 there and in the perfect crystal.", "columns": ["x from the core's middle (Å)", "y", "the clean site's volume (% over the crystal's)", "nearest atoms", "binding (eV)"], "rows": [[-1.5, 4.3, -5.5, "4 P at 2.41–2.44 Å", 0.35], [-1.5, 4.3, -5.5, "4 P at 2.36–2.41 Å", 0.26], [-3.3, 0.8, -2.0, "4 P at 2.40–2.52 Å", 0.24], [2.0, 4.3, -5.2, "4 P at 2.41–2.46 Å", 0.14], [-9.7, -9.6, 0.0, "4 P at 2.45–2.47 Å", 0.02, "between the dislocations"], [2.7, 1.0, 2.7, "3 P + 1 In at 2.37–2.76 Å", -0.14], [-0.6, 1.7, 22.7, "3 P + 2 In at 2.39–2.97 Å", -0.51]]}, "structures_in_r²SCAN": {"about": "Of the main states. Atoms are given in Å from the guest, with z along the line, and at the core y normal to {111}. The crystal's nearest neighbours are 2.56 Å apart. A Löwdin charge depends on its basis, and suits only a comparison of the two places.", "clean_core": {"period_ang": 4.18, "in_8.35_ang_of_line": {"rings_of_3_4_5_or_7_atoms": {"5": 2, "7": 6}, "atoms_without_their_four_usual_neighbours": {"In bonded to 1 In and 2 P": 2, "In bonded to 1 In and 3 P": 2}}, "shortest_and_longest_bonds_ang": {"In–P": [2.48, 2.73], "In–In": [2.75, 2.75]}, "least_and_greatest_bond_angle_deg": [92, 144]}, "at_the_core": {"ang_from_the_core's_middle": 4.6, "side": "the extra half-plane's (compressed)", "clean_site's_Voronoi_volume_percent_over_the_crystal's": -5.5, "clean_site's_neighbours": {"P": 4}, "electron's_potential_energy_at_the_clean_site_over_the_far_atoms'_eV": -0.03, "nearest_atoms": "4 P at 2.36–2.39 Å", "ang_off_its_site": 0.08, "host_atoms_that_moved_over_0.3_bonds": 0, "Lowdin_charge_e": 0.94, "moment_added_to_the_cell_muB": 0.0, "charge_correction_eV": 0.06, "atoms": ["Ti 0.00 0.00 0.00", "P 1.08 -0.88 1.91", "P -2.16 -0.96 0.24", "P -0.09 2.38 0.03", "P 1.07 -0.71 -2.01", "In 1.46 -3.10 -1.14", "In -3.43 -0.14 -1.89", "In 3.49 0.02 1.80", "In -1.83 -3.54 0.51", "In 2.31 3.31 -0.15", "In -1.26 3.28 -2.07", "In -0.05 0.00 4.12", "In -1.29 3.30 2.12", "In -3.50 -0.16 2.31", "In 3.52 0.03 -2.30", "In -0.01 0.00 -4.25"]}, "in_the_perfect_crystal": {"nearest_atoms": "4 P at 2.46 Å", "ang_off_its_site": 0.0, "host_atoms_that_moved_over_0.3_bonds": 0, "Lowdin_charge_e": 0.94, "moment_added_to_the_cell_muB": 1.0, "guest's_Hirshfeld_moment_muB": 0.85, "relaxation_volume_from_the_cell's_pressure_ang3": -6.0, "atoms": ["Ti 0.00 0.00 0.00", "P -2.32 -0.83 0.02", "P 0.01 2.46 -0.02", "P 1.14 -0.83 2.02", "P 1.16 -0.80 -2.02", "In 1.20 -3.38 -2.07", "In 3.58 0.00 2.07", "In -3.59 0.00 -2.07", "In -1.19 3.38 2.07", "In 1.20 -3.39 2.09", "In 3.60 0.00 -2.09", "In -2.41 -3.40 0.01", "In -3.60 -0.01 2.08", "In -1.20 3.40 -2.08", "In 2.40 3.40 -0.01", "In 0.00 -0.01 4.16", "In 0.01 0.00 -4.16"]}}, "run_times": ["r²SCAN relaxation of the host alone in the dipole's cell, with a search for lower electronic states, in our DFT code (576 atoms): 53 s on one H200.", "a search of a defect's sites and shapes, with the learned potential PET-MAD, 2 runs (576 atoms): 151 to 232 s each on 16 vCPUs (AMD EPYC, Intel Xeon).", "r²SCAN relaxation of the defect in the dipole's cell, with a search for lower electronic states, in our DFT code, 15 runs (576 atoms): 78 to 259 s each on one H100.", "relaxations with a learned potential, and not DFT, 7 runs (576 atoms): 2 to 7 s each on one shared H100.", "r²SCAN relaxation of the host after the guest has left, in the dipole's cell, with a search for lower electronic states, in our DFT code, 4 runs (576 atoms): 55 to 62 s each on one H100.", "HSE06 single point of the defect in the dipole's cell, with a search for lower electronic states, in our DFT code, 4 runs (576 atoms): 142 to 420 s each on one H100.", "HSE06 single point of the host alone in the dipole's cell, with a search for lower electronic states, in our DFT code (576 atoms): 116 s on one H100.", "r²SCAN relaxation of carriers that the clean core traps, in the dipole's cell, with a search for lower electronic states, in our DFT code, 6 runs (576 atoms): 145 to 476 s each on one H100.", "HSE06 single point of carriers that the clean core traps, in the dipole's cell, with a search for lower electronic states, in our DFT code, 3 runs (576 atoms): 125 to 128 s each on one H100.", "dielectric-dependent r²SCAN hybrid single point of the defect in the dipole's cell, with a search for lower electronic states, in our DFT code (576 atoms): 194 s on one H100.", "dielectric-dependent r²SCAN hybrid single point of the host alone in the dipole's cell, with a search for lower electronic states, in our DFT code (576 atoms): 153 s on one H100.", "r²SCAN relaxation of the host alone in the perfect supercell, with a search for lower electronic states, in our DFT code (576 atoms): 46 s on one H100.", "r²SCAN relaxation of the defect in the perfect supercell, with a search for lower electronic states, in our DFT code, 4 runs (576 atoms): 92 to 191 s each on one H100.", "HSE06 single point of the defect in the perfect supercell, with a search for lower electronic states, in our DFT code, 3 runs (576 atoms): 146 to 676 s each on one H100.", "HSE06 single point of the host alone in the perfect supercell, with a search for lower electronic states, in our DFT code (576 atoms): 111 s on one H200.", "dielectric-dependent r²SCAN hybrid single point of the defect in the perfect supercell, with a search for lower electronic states, in our DFT code (576 atoms): 590 s on one H100.", "dielectric-dependent r²SCAN hybrid single point of the host alone in the perfect supercell, with a search for lower electronic states, in our DFT code (576 atoms): 148 s on one H200."]}